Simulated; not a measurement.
{"formula": "Ba6Ni5O15", "space_group": "R32", "property": "band gap", "method": {"name": "HSE06, without phonons or spin–orbit coupling", "program": "dft", "known_error": "In our tests on 44 magnetic insulators of 3d metals, HSE06 missed the measured gap, mostly an edge of absorption, by 0.7 eV on average, and was usually too wide."}, "notes": ["The least direct gap is taken within one spin.", "HSE06's band edges were sought on its k-mesh, at points where the ground state's bands lie at or near their edges, and where its own levels pointed to a narrower gap. So a place that symmetry doesn't fix is usually taken from those bands, and is only rough.", "Excitations within a partly filled d shell can absorb light far below this gap.", "Coordinates of k are in the reciprocal axes of the conventional cell.", "The remaining notes are on the crystal's structure and ground state.", "r²SCAN+U can choose the wrong magnetic order, or give one to a crystal that really has none."], "caution": "The crystal's structure or ground state is in some doubt; see the notes after the results.", "values": {"band_gap_eV": 2.5, "gap_type": "indirect, but nearly direct", "valence_top_at": "zone-boundary point k = (0.5, 0, 0.5)", "conduction_bottom_at": "near k = (0.07, 0, 0.19)", "least_direct_gap_eV": 2.53, "least_direct_gap_at": "near k = (0.07, 0, 0.19)", "sizes_of_the_largest_moments_within_atomic_spheres_μB": {"Ni": 1.71}}, "structure": {"cell": {"a": 9.937, "c": 12.726}, "sites": [["Ba", "9d", 0.6487, 0, 0], ["Ba", "9e", 0.3356, 0, 0.5], ["Ni", "3a", 0, 0, 0], ["Ni", "6c", 0, 0, 0.2099], ["Ni", "6c", 0, 0, 0.4049], ["O", "9e", 0.8564, 0, 0.5], ["O", "18f", 0.0076, 0.1499, 0.6865], ["O", "18f", 0.014, 0.8596, 0.1239]], "relaxed_in": "r²SCAN+U (U = 2.4 eV on Ni)", "starting_structure": "a calculated one from the Materials Project"}, "ground_state": {"method": "r²SCAN+U", "program": "dft", "energy_above_hull_meV_per_atom": 0, "band_gap_eV": 1.43, "magnetic_order": "ferromagnetic", "kind_of_order_is_decided_in_this_method": false}, "notes_on_the_results": {"notes": ["Both edges belong to the minority spin.", "The remaining notes are on the crystal's structure and ground state.", "The magnetic order is undecided, since the lowest states are too close to rank with confidence. The spins lie 7.1 Å or more apart and hardly couple, so they would be paramagnetic at all but the lowest temperatures."]}, "run_times": {"this_property": ["HSE06 single point with band energies (26 atoms, 3×3×3 k-mesh, bands at 4 k-points, spin-polarised): 6.5 min on 16 vCPUs (Intel Xeon)."]}}